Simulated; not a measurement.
{"formula": "(H3O)UVO6", "space_group": "P2_1/c", "property": "band gap", "method": {"name": "HSE06, without phonons or spin–orbit coupling, but for the values that name the coupling", "program": "dft"}, "notes": ["The change that spin–orbit coupling makes to the gap is from HSE06 made self-consistent with it.", "HSE06's band edges weren't searched for again with the coupling, so its gap with that may really be narrower.", "Coordinates of k are in the reciprocal axes of the conventional cell."], "caution": "The crystal's structure or ground state is in some doubt; see the notes after the results.", "structure": {"cell": {"a": 6.72, "b": 8.191, "c": 10.432, "beta": 108.19}, "sites": [["U", "4e", 0.0191, 0.0232, 0.3222], ["V", "4e", 0.1338, 0.6423, 0.5581], ["O", "4e", 0.0358, 0.06, 0.1091], ["O", "4e", 0.0593, 0.6526, 0.0015], ["O", "4e", 0.1403, 0.7091, 0.7323], ["O", "4e", 0.245, 0.0551, 0.7424], ["O", "4e", 0.2849, 0.0976, 0.3928], ["O", "4e", 0.3696, 0.622, 0.5627], ["O", "4e", 0.471, 0.236, 0.6401], ["H", "4e", 0.3688, 0.7282, 0.8115], ["H", "4e", 0.3926, 0.1657, 0.6878], ["H", "4e", 0.4335, 0.1995, 0.5451]], "relaxed_in": "r²SCAN+rVV10", "starting_structure": "a calculated one from the Materials Project"}, "values": {"band_gap_eV": 3.92, "gap_type": "direct", "valence_top_at": "Γ", "conduction_bottom_at": "Γ", "least_direct_gap_eV": 3.92, "band_gap_with_spin_orbit_eV": 3.69, "least_direct_gap_with_spin_orbit_eV": 3.69}, "ground_state": {"method": "r²SCAN+rVV10", "program": "dft", "energy_above_hull_meV_per_atom": 12, "band_gap_eV": 2.42, "band_gap_with_spin_orbit_eV": 2.1, "magnetic_order": "none"}, "notes_on_the_results": {"notes": ["The conduction bands are as low at the zone-boundary point k = (0.5, 0, 0), to within 0.01 eV.", "A uranyl group also absorbs light from about 2.5 eV (Skrodzki et al., 2018, Sci. Rep. 8, 11629), by an excitation within the group, which a band gap leaves out.", "The remaining notes are on the crystal's structure and ground state.", "The ground state's band edges weren't searched for again with spin–orbit coupling, so its gap with that may be too wide."]}, "run_times": {"this_property": ["HSE06 single point with band energies (48 atoms, 24 k-points, bands at 4 k-points): 4.5 min on 32 vCPUs (AMD EPYC).", "HSE06 single point with band energies (48 atoms, 6 k-points, bands at 1 k-point): 76 s on 16 vCPUs (AMD EPYC).", "HSE06+SOC single point with band energies (48 atoms, 6 k-points, bands at 1 k-point): 8.6 min on 32 vCPUs (AMD EPYC).", "Together these used 7.3 vCPU-hours."]}}